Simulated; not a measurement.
{"formula": "LiNbO3", "space_group": "R3c", "property": "a dopant's or impurity's charge states, levels and formation energy", "of": {"defect": "Ca on Li's site"}, "series": ["Guests on Li's site in LiNbO3 (R3c)", "Ca on Li's site in different crystals"], "results": {"r²SCAN": {"method": {"name": "r²SCAN supercell at one k-point, searched from several starting structures in PBEsol, corrected for its size, and set against HSE06's band edges, with the energies of the states that are stable or nearly so from a larger supercell of 190 atoms", "program": "VASP 6.6.1 for the supercells and the alignment of the band edges, and our DFT code for the host's permittivities, gap in HSE06 and competing phases, with our own scripts for the search, the relaxations and the size correction", "known_error": "As it's run here, 16 levels of single donors were 0.12 eV from measured ones on average, or 39% of their mean depth. It gave no value for 4 more, which may be the harder ones. The tests of the method as it's run here weren't blind: the calculation, and our rules for which values count, were refined after results on those cases had been seen, though nothing was fitted to them. With earlier builds and no larger supercell, a blind test missed our pass mark on 20 donors, whose depths were 0.15 eV from measured ones on average (75% of the mean depth). Formation energies were checked only for 8 interstitial 3d metals in Si, and were 0.43 eV (16%) from measured ones on average, and mostly too low.", "formation_energies": "They are VASP's, all lowered by 0.27 eV, which is our DFT code's difference from it on single points at a charge of +1, each with its own elements. That is because VASP's PAW files here are lighter. At a charge of 0 the shifted energy still lies about 0.10 eV below our DFT code's."}, "values": {"host_band_gap_in_HSE06_eV": 5.03, "stable_charges": [1], "further_charges_may_be_stable": true, "transition_levels": [], "formation_energy_with_fermi_level_at_valence_band_top_eV": {"+1": -3.16}, "formation_energy_with_fermi_level_in_mid_gap_eV": -0.64, "growth_for_these_energies": {"favours_the_defect": "most", "chemical_potentials_from_elements_at_0_K_eV": {"Ca": -3.64, "Li": -1.75}, "in_equilibrium_with": ["solid LiNbO₂ from the Materials Project", "solid Li₃NbO₄ from the Materials Project", "solid CaNb₂O₆ from the Materials Project"]}}, "bader_charges": {"method": "Bader's partition of r²SCAN's density in our DFT code, on VASP's structures and spins, in units of e. They are usually much smaller than formal charges.", "by_the_cell's_charge": {"+1": {"guest": 1.57, "atom_that_it_replaces": 0.91, "nearest_neighbours": [{"element": "O", "count": 6, "mean_charge": -1.27, "in_the_perfect_crystal": -1.26}]}}}, "second_code": {"method": "Our DFT code repeated the stable states in r²SCAN as single points on VASP's structures and spins, with its own PAW files and its own energies of the elements. It then searched each for a lower electronic state, with the spin free and the atoms held. The structures, the band edges, any change in a larger supercell and any hydrogen-like estimate are taken from the first calculation, so those aren't checked. For a localised carrier only the closed shell at its structure was repeated, since its energy is taken from that.", "formation_energy_from_the_elements_in_mid_gap": {"dft_eV": -2.54, "difference_as_percent": -11.9}, "search_by_charge": {"+1": "It found no state more than 0.05 eV lower."}}}, "HSE06": {"method": {"name": "HSE06 supercell at one k-point, with the atoms relaxed from where r²SCAN left them after a search in PBEsol, and corrected for its size, with r²SCAN's changes of energy in a larger supercell of 190 atoms", "program": "Our DFT code, after the semilocal runs in VASP 6.6.1, with our own scripts for the search, the relaxations and the size correction", "known_error": "As it's run here, 19 levels of single donors were 0.10 eV from measured ones on average, or 32% of their mean depth. It gave no value for 1 more, which may be the harder ones. The tests of the method as it's run here weren't blind: the calculation, and our rules for which values count, were refined after results on those cases had been seen, though nothing was fitted to them. With an earlier build of VASP, no larger supercell and the atoms held, a blind test missed our pass mark on 20 donors, whose depths were 0.13 eV from measured ones on average (59% of the mean depth)."}, "values": {"host_band_gap_eV": 5.13, "stable_charges": null, "transition_levels": [{"charges": "+1/0", "above_valence_band_eV": null, "below_conduction_band_eV": null}]}}, "DD-RSH-CAM": {"method": {"name": "DD-RSH-CAM supercell at one k-point, with the atoms relaxed from where r²SCAN left them after a search in PBEsol, and corrected for its size, with r²SCAN's changes of energy in a larger supercell of 190 atoms", "program": "Our DFT code, after the semilocal runs in VASP 6.6.1, with our own scripts for the search, the relaxations and the size correction", "known_error": "As it's run here, 20 levels of single donors were 0.15 eV from measured ones on average, or 50% of their mean depth, and mostly too deep. The tests of the method as it's run here weren't blind: the calculation, and our rules for which values count, were refined after results on those cases had been seen, though nothing was fitted to them. With an earlier build of VASP, no larger supercell and the atoms held, a blind test missed our pass mark on 17 donors, whose depths were 0.19 eV from measured ones on average (79% of the mean depth)."}, "values": {"host_band_gap_eV": 6.19, "stable_charges": null, "transition_levels": [{"charges": "+1/0", "above_valence_band_eV": null, "below_conduction_band_eV": null}]}}}, "formation_energy_from_the_elements_in_mid_gap": {"about": "The guest comes from its element at 0 K, and any atom that it replaces returns to its own, so no compound limits their chemical potentials. The Fermi level is in the middle of HSE06's gap, and each method has its own lowest charge there. The elements have r²SCAN's structures and magnetic orders in each method, but for weak moments and moves worth under 0.05 eV, and any change that r²SCAN found in a larger supercell is added in each. Unless it's noted otherwise, the r²SCAN and rev-vdW-DF2 values are VASP's, shifted by our DFT code's difference from it on single points in r²SCAN. The HSE06 value comes from the same code and supercells as its levels, with no dispersion forces. The rev-vdW-DF2 value comes from single points in VASP on r²SCAN's structures and spins, at each charge within 0.5 eV of the lowest in r²SCAN. HSE06's and rev-vdW-DF2's formation energies haven't been checked against measurements. The shift of VASP's values is 0.27 eV downwards.", "r²SCAN": {"program": "VASP, shifted towards our DFT code", "charge": 1, "energy_eV": -2.54}, "HSE06": {"program": "our DFT code", "charge": 1, "energy_eV": -2.43, "by_charge_with_fermi_level_at_valence_band_top_eV": {"+1": -4.99}}, "rev-vdW-DF2": {"program": "VASP, shifted towards our DFT code", "charge": 1, "energy_eV": -2.44}, "agreement": {"on_the_sign": "they agree", "spread_eV": 0.11, "spread_as_percent_of_the_mean_size": 4}}, "explaining_quantities": {"about": "These are for the first supercell, and the charges that came out stable, except those whose energy is only an estimate. Each functional relaxes from the last one's structure, and stops once it's predicted to gain under 8 meV more (16 in r²SCAN, after its first step), so distances may be a few hundredths of an Å off its own minimum, or still the last one's. One k-point can split bonds that should be equal, by as much as 6% for a soft centre in a narrow gap, and so a splitting of that size doesn't show a real distortion. A guest's move off its site may be false too. Orbitals are Kohn–Sham ones at the supercell's one k-point, which misses the band edges, and count from that functional's own valence-band top with no correction for the cell's charge, so they aren't transition levels. The nearest atoms needn't all be bonded.", "host_band_edges_on_r²SCAN's_structure_with_the_mean_potentials_aligned": {"r²SCAN": {"valence_band_top_eV": 0.0, "conduction_band_bottom_eV": 3.94}, "HSE06": {"valence_band_top_eV": -0.71, "conduction_band_bottom_eV": 4.32}}, "host_static_permittivity_in_r²SCAN_principal_values": [24.3, 39.6, 39.6], "r²SCAN": {"moments_and_shares": "within VASP's atomic spheres", "nearest_atoms_of_the_replaced_atom_Å": {"O": [2.03, 2.03, 2.03, 2.23, 2.23, 2.23]}, "by_charge": {"+1": {"nearest_atoms_Å": {"O": [2.19, 2.19, 2.19, 2.39, 2.4, 2.4]}, "guest_off_its_site_Å": 0.28, "largest_move_of_a_host_atom_Å": 0.25, "the_cell's_moment_μB": 0, "highest_filled_orbital": {"eV": -0.06, "percent_on_the_guest": 0}, "lowest_empty_orbital": {"eV": 3.88, "percent_on_the_guest": 0}}, "0": {"is_settled": false, "nearest_atoms_Å": {"O": [2.18, 2.18, 2.18, 2.41, 2.41, 2.42]}, "guest_off_its_site_Å": 0.32, "largest_move_of_a_host_atom_Å": 0.29, "percent_of_the_trapped_carrier_on_the_guest": 0}}}, "HSE06": {"moments_and_shares": "Hirshfeld's and Voronoi's, in our DFT code", "nearest_atoms_of_the_replaced_atom_Å": {"O": [2.06, 2.06, 2.06, 2.24, 2.25, 2.25]}, "by_charge": {"+1": {"is_settled": false, "nearest_atoms_Å": {"O": [2.19, 2.19, 2.19, 2.4, 2.41, 2.41]}, "guest_off_its_site_Å": 0.28, "largest_move_of_a_host_atom_Å": 0.21, "the_cell's_moment_μB": 0, "highest_filled_orbital": {"eV": -0.05, "percent_on_the_guest": 0}, "lowest_empty_orbital": {"eV": 5.18, "percent_on_the_guest": 0}}, "0": {"is_settled": false, "nearest_atoms_Å": {"O": [2.19, 2.19, 2.19, 2.42, 2.43, 2.44]}, "guest_off_its_site_Å": 0.31, "largest_move_of_a_host_atom_Å": 0.27, "the_cell's_moment_μB": 1, "moment_on_the_guest_μB": 0.01, "highest_filled_orbital": {"eV": 4.1, "percent_on_the_guest": 0}, "lowest_empty_orbital": {"eV": 5.16, "percent_on_the_guest": 0}}}}, "DD-RSH-CAM": {"moments_and_shares": "Hirshfeld's and Voronoi's, in our DFT code", "nearest_atoms_of_the_replaced_atom_Å": {"O": [2.08, 2.08, 2.08, 2.25, 2.26, 2.26]}, "by_charge": {"+1": {"is_settled": false, "nearest_atoms_Å": {"O": [2.21, 2.21, 2.21, 2.4, 2.4, 2.41]}, "guest_off_its_site_Å": 0.26, "largest_move_of_a_host_atom_Å": 0.21, "the_cell's_moment_μB": 0, "highest_filled_orbital": {"eV": -0.07, "percent_on_the_guest": 0}, "lowest_empty_orbital": {"eV": 6.23, "percent_on_the_guest": 0}}, "0": {"is_settled": false, "nearest_atoms_Å": {"O": [2.2, 2.2, 2.21, 2.41, 2.42, 2.43]}, "guest_off_its_site_Å": 0.28, "largest_move_of_a_host_atom_Å": 0.26, "the_cell's_moment_μB": 1, "moment_on_the_guest_μB": 0.01, "highest_filled_orbital": {"eV": 4.19, "percent_on_the_guest": 0}, "lowest_empty_orbital": {"eV": 6.22, "percent_on_the_guest": 0}}}}}, "structure": {"host": {"relaxed_in": "r²SCAN", "relaxed_by": "our DFT code", "cell": {"a": 5.138, "c": 13.884}, "sites": [["Li", "6a", 0, 0, 0], ["Nb", "6a", 0, 0, 0.2181], ["O", "18b", 0.0448, 0.3435, 0.2812]], "starting_structure": "a measured one from the Crystallography Open Database"}, "defect_in_r²SCAN": {"supercell_vectors_Å": [[-5.138, -8.899, 0.0], [-10.275, 0.0, 0.0], [-5.138, -2.966, -9.256]], "the_16_nearest_atoms_from_the_guest_by_charge_Å": {"+1": [["O", 2.13, 0.08, -0.52], ["O", -1.13, 1.8, -0.52], ["O", -1.01, -1.88, -0.51], ["O", 0.94, 1.27, 1.79], ["O", 0.63, -1.46, 1.8], ["O", -1.58, 0.18, 1.8], ["O", 0.66, 1.51, -2.69], ["O", 0.97, -1.34, -2.69], ["O", -1.65, -0.19, -2.7], ["Nb", -2.64, 1.56, 0.98], ["Nb", 2.67, 1.51, 0.98], ["Nb", -0.04, -3.07, 0.98], ["O", 1.63, 2.77, -0.43], ["O", 1.57, -2.81, -0.44], ["O", -3.23, 0.03, -0.44], ["Nb", 0.0, 0.0, 3.27]], "0, not settled": [["O", -0.95, -1.91, -0.43], ["O", -1.1, 1.82, -0.48], ["O", 2.13, 0.1, -0.48], ["O", -1.56, 0.19, 1.83], ["O", 0.66, -1.42, 1.84], ["O", 0.95, 1.29, 1.82], ["O", -1.55, -0.15, -2.6], ["O", 1.02, -1.32, -2.67], ["O", 0.7, 1.56, -2.66], ["Nb", -0.03, -3.01, 1.01], ["Nb", -2.61, 1.58, 1.02], ["O", 1.62, -2.78, -0.4], ["O", -3.22, 0.09, -0.4], ["Nb", 2.68, 1.53, 1.01], ["O", 1.66, 2.81, -0.39], ["Nb", 0.03, 0.03, 3.29]]}}}, "notes": {"on all the methods": ["Charges from +1 to −1 were calculated, in a supercell of 80 atoms whose images lie 10.3 Å apart. There, at one mean-value k-point, away from Γ, VASP relaxed 16 defect structures with PBEsol, and then, with r²SCAN, the best at each charge that the defect held. A relaxation stops, often at its first step in the second functional, once it is predicted to gain under 4 meV more in the first or 8 meV in the second (16 after its first step), and that gain is counted. One that runs out of steps may have up to 50 meV left. The size correction (after Kumagai and Oba) uses a static permittivity of 24 to 40 by axis. Of the structures in PBEsol, 4 began from random distortions, at a charge of +1. Where PBEsol left other forms near the best there, the lowest few were relaxed in r²SCAN too. That stage found no clearly lower state that is counted.", "At a charge of −1 the extra electrons spread widely from each of the search's usual starting structures that settled in PBEsol, whose conduction band lies too low. So four distorted starting structures were relaxed again at a k-point where that band lies 0.20 eV higher. None gave a settled structure with those electrons localised in the gap. A DX centre isn't ruled out.", "Only the nearest neighbours are listed, so longer bonds may be left out.", "Every value leaves out spin–orbit coupling, which in r²SCAN narrows the host's gap by 0.04 eV (1%).", "The host was relaxed with its symmetry kept. On a coarser k-mesh that both codes took, VASP's gap with the supercell's PAW files differs from our DFT code's in HSE06 by −0.108 eV (−2.2%), and in DD-RSH-CAM by −0.125 eV (−2.1%). The conduction-band bottom is set by our DFT code's gap, so depths below it from VASP's cells would change by as much against VASP's own.", "DD-RSH-CAM's share of exact exchange comes from the electronic permittivity in r²SCAN, and wasn't made self-consistent. Fitted to the screening in the random-phase approximation on r²SCAN's bands, its inverse range is 1.40 Å⁻¹.", "The search can still miss a lower structure. In 91 settled defects of a random sample, twelve further random starting structures at each charge that they held lowered the least energy at some Fermi level by over 0.1 eV in 11, in r²SCAN's first supercell. The median of those falls was 0.4 eV (17% of the gap), and the largest 1.9 eV. Counting unstable charges too, 27 of 424 states fell by over 0.1 eV. This record's values include no such further random structures.", "To scale any error here, 0.1 eV is 2% of this crystal's gap in HSE06. The tests and other runs of ours that the methods' notes cite mostly used earlier builds of the programs."], "on r²SCAN": ["Aligned by the mean electrostatic potential, HSE06's valence-band top lies 0.71 eV below r²SCAN's, and its conduction-band bottom 0.38 eV above r²SCAN's, whose gap is 3.94 eV with the supercell's settings. Unless it is said below, a deep level stays put while those edges move, so its depth changes by that edge's shift.", "With r²SCAN, VASP also relaxed the states that are stable or nearly so in a larger supercell, of 190 atoms whose images lie 13.7 Å apart, and corrected them likewise. That changed their energies by +0.01 eV at +1 and −0.06 eV at 0 with the electron trapped. The results include those changes, while the structures and the relaxation that follows a capture are the first cell's. Any other charge takes the change of the nearest one that was repeated without a trapped carrier. Counting from the valence-band top, the first cell alone gave (+1/0) at 4.59 eV. Not all of that is settled.", "It isn't known whether the defect can turn negative.", "At a charge of +1, it has 6 O at 2.19 to 2.40 Å, where Li had 6 O at 2.05 to 2.24 Å, and lies 0.3 Å off the site. At a charge of 0 the defect has the localised electron. 53% of its orbital is on one Nb, with 17% in all on two more Nb nearby. The first Nb's 6 bonds to O, of 1.89 to 2.15 Å, change by between −0.03 and +0.09 Å.", "The following capture's numbers are only for information, and aren't settled, since the energy of one of its two charges isn't. At a charge of 0 the defect can capture a hole from the valence-band top, which frees 4.51 eV. The atoms then move, by 1.4 amu^½ Å in mass-weighted distance, and give 0.63 eV to phonons, so the emission peaks at 3.88 eV. Of that relaxation, 0.30 eV is the correction for the cell's size, mostly for the ions' polarisation beyond it. The motion and its forces are only those within the cell. By the forces that set off that motion, the phonons' mean energy is 85 meV, and so the Huang–Rhys factor is 7.4. That makes the band 0.54 eV wide at half its height in the cold, and 0.56 eV at 300 K. The two states' parabolas cross 6.0 eV up, which is the classical barrier to capture without light. Any error in HSE06's gap passes into these energies.", "An electron traps itself beside it by 0.52 eV, and in the perfect crystal by 0.37 eV, so the defect hardly binds it, and the energy and levels at a charge of 0 aren't counted.", "These numbers aren't settled, and are only for information. With the Fermi level at the valence-band top, the formation energy came out at 1.35 eV at a charge of 0. A localised carrier's energy is from an orbital of the distorted cell without it, and moves with its band edge from r²SCAN to HSE06. Counted from the valence-band top, the runs put the level (+1/0) at 4.51 eV.", "O₂ is taken as no richer than at 1000 K and 1 bar, and all else is at 0 K. With the Fermi level less than 3.16 eV above the valence-band top its energy is below zero, so it would form until it had pushed the Fermi level back.", "In such a compound of Nb, HSE06's gap may be too wide as well as too narrow, and the levels' depths err with it. The edges' error also passes into the formation energies of charged states, and of those with a shallow or localised carrier.", "The chemical potentials rest on energies at 0 K in r²SCAN, by our DFT code, of the elements, the host and any competing phases, each relaxed within its symmetry and searched for lower magnetic states in small cells. Those phases were picked from lists of known and predicted crystals by earlier calculations and learned potentials' estimates, so one may have been missed. Unmeasured cells that seem to be only the host with a little of the guest weren't counted."], "on HSE06": ["Our DFT code then relaxed the perfect cell and two of the defect's structures in HSE06, on the same lattice. The perfect cell's atoms moved by up to 0.06 Å, which gained 0.96 eV, and the defect's structures were given the same moves beforehand. The valence-band top and the gap of 5.13 eV are HSE06's by our DFT code for the crystal's own cell, whose atoms were relaxed likewise, but on a k-mesh and with its symmetry kept. That widened the gap by 0.10 eV.", "The study in r²SCAN has these doubts. An electron traps itself beside it by 0.52 eV, and in the perfect crystal by 0.37 eV, so the defect hardly binds it, and the energy and levels at a charge of 0 aren't counted. The hybrid started only from its structures, so a level beside a charge of 0 isn't settled here either.", "At each structure's end our DFT code searched for a lower electronic state, with the net spin free. The atoms were held in that search, so it can miss a state that is lower only once they have moved. For the states that count it found none more than 0.03 eV lower.", "With r²SCAN, VASP also relaxed the states that are stable or nearly so in a larger supercell, of 190 atoms whose images lie 13.7 Å apart, and corrected them likewise. That changed their energies by +0.01 eV at +1 and −0.06 eV at 0. HSE06 wasn't run in that cell, and its energies at those charges are given the same changes. Any other charge takes the change of the nearest one that was repeated without a trapped carrier. Where its own electron is spread and not trapped, that state takes the change of the one without it.", "As the Fermi level rises through the gap, the defect's charge seems to go from +1 to 0. (+1/0) isn't settled, and came out 4.72 eV above the valence-band top and 0.41 eV below the conduction-band bottom. No negative state was found to be stable in the gap (but no starting structure put a second electron into the first one's distortion).", "Counting from the valence-band top, the study from r²SCAN's energies, in HSE06's gap of 5.03 eV on r²SCAN's structure, has (+1/0) at 4.51 eV. That study's energy at a charge of 0 isn't plain r²SCAN's, whose self-interaction tends to spread a carrier. The trapped electron's energy is taken from its orbital, as calculated in the same structure without that carrier. Not all of that study's levels are settled.", "At a charge of +1, it has 6 O at 2.19 to 2.41 Å, where Li had 6 O at 2.09 to 2.26 Å, and lies 0.3 Å off the site. At a charge of 0, with one unpaired electron and 62% of the atoms' spin on one Nb, it has 6 O at 2.19 to 2.44 Å, where Li had 6 O at 2.09 to 2.26 Å, and lies 0.3 Å off the site.", "The defect's own relaxation in HSE06 gained 0.05 eV at +1 and 0.06 eV at 0. With self-interaction taken out, the study in r²SCAN traps an electron 0.52 eV from the conduction-band bottom, at a charge of 0. Methods can differ by half an eV or more on such a carrier, even on one structure.", "The following capture's numbers are only for information, and aren't settled, since its level isn't. At a charge of 0 the defect can capture a hole from the valence-band top, which frees 4.72 eV. The atoms then move, by 1.6 amu^½ Å in mass-weighted distance, and give 0.84 eV to phonons, so the emission peaks at 3.87 eV. Of that relaxation, 0.28 eV is the correction for the cell's size, mostly for the ions' polarisation beyond it. The motion and its forces are only those within the cell. By the forces that set off that motion, the phonons' mean energy is 88 meV, and so the Huang–Rhys factor is 9.5. That makes the band 0.64 eV wide at half its height in the cold, and 0.66 eV at 300 K. The two states' parabolas cross 4.4 eV up, which is the classical barrier to capture without light. Any error in HSE06's gap passes into these energies.", "In such a compound of Nb, HSE06's gap may be too wide as well as too narrow, and the levels' depths err with it."], "on DD-RSH-CAM": ["Our DFT code then relaxed the perfect cell and two of the defect's structures in DD-RSH-CAM, on the same lattice. The perfect cell's atoms moved by up to 0.08 Å, which gained 1.75 eV, and the defect's structures were given the same moves beforehand. The valence-band top and the gap of 6.19 eV are DD-RSH-CAM's by our DFT code for the crystal's own cell, whose atoms were relaxed likewise, but on a k-mesh and with its symmetry kept. That widened the gap by 0.16 eV. DD-RSH-CAM's share of exact exchange falls from 100% at short range to 20% at long range, which is the inverse of the crystal's electronic permittivity, and is half way between at 0.3 Å. Where a band edge is made of d levels whose shell isn't full, DD-RSH-CAM's gap can be far too wide: by 1 to 3 eV in the monoxides from MnO to NiO (Liu et al., 2020, J. Phys.: Condens. Matter 32, 015502). In our tests it is 0.7 eV too wide in TiO₂, whose shell is empty, and in LiCoO₂, whose cobalt has no moment, it is 6.5 eV where HSE06 gives 4.2.", "The study in r²SCAN has these doubts. An electron traps itself beside it by 0.52 eV, and in the perfect crystal by 0.37 eV, so the defect hardly binds it, and the energy and levels at a charge of 0 aren't counted. The hybrid started only from its structures, so a level beside a charge of 0 isn't settled here either.", "At each structure's end our DFT code searched for a lower electronic state, with the net spin free. The atoms were held in that search, so it can miss a state that is lower only once they have moved. For the states that count it found none more than 0.03 eV lower.", "With r²SCAN, VASP also relaxed the states that are stable or nearly so in a larger supercell, of 190 atoms whose images lie 13.7 Å apart, and corrected them likewise. That changed their energies by +0.01 eV at +1 and −0.06 eV at 0. DD-RSH-CAM wasn't run in that cell, and its energies at those charges are given the same changes. Any other charge takes the change of the nearest one that was repeated without a trapped carrier. Where its own electron is spread and not trapped, that state takes the change of the one without it.", "As the Fermi level rises through the gap, the defect's charge seems to go from +1 to 0. (+1/0) isn't settled, and came out 5.34 eV above the valence-band top and 0.86 eV below the conduction-band bottom. No negative state was found to be stable in the gap (but no starting structure put a second electron into the first one's distortion).", "Counting from the valence-band top, the study from r²SCAN's energies, in HSE06's gap of 5.0 eV, has (+1/0) at 4.51 eV. That puts (+1/0) 0.52 eV below HSE06's conduction-band bottom. That study's energy at a charge of 0 isn't plain r²SCAN's, whose self-interaction tends to spread a carrier. The trapped electron's energy is taken from its orbital, as calculated in the same structure without that carrier. Not all of that study's levels are settled.", "The defect's own relaxation in DD-RSH-CAM gained 0.09 eV at +1 and 0.15 eV at 0. With self-interaction taken out, the study in r²SCAN traps an electron 0.52 eV from the conduction-band bottom, at a charge of 0. Methods can differ by half an eV or more on such a carrier, even on one structure.", "The following capture's numbers are only for information, and aren't settled, since its level isn't. At a charge of 0 the defect can capture a hole from the valence-band top, which frees 5.34 eV. The atoms then move, by 1.7 amu^½ Å in mass-weighted distance, and give 0.96 eV to phonons, so the emission peaks at 4.38 eV. Of that relaxation, 0.28 eV is the correction for the cell's size, mostly for the ions' polarisation beyond it. The motion and its forces are only those within the cell. By the forces that set off that motion, the phonons' mean energy is 91 meV, and so the Huang–Rhys factor is 11. That makes the band 0.70 eV wide at half its height in the cold, and 0.72 eV at 300 K. The two states' parabolas cross 5.0 eV up, which is the classical barrier to capture without light. Any error in DD-RSH-CAM's gap passes into these energies."]}, "run_times": ["HSE06 single point, with a search for lower states, in our DFT code, 2 runs (80 atoms): 125 to 359 s each on 8 vCPUs (AMD EPYC).", "HSE06 relaxation, with a search for lower states, in our DFT code, 3 runs (80 atoms): 281 to 2,633 s each on 8 vCPUs (AMD EPYC, Intel Xeon).", "HSE06 band edges of the host in our DFT code (10 atoms): 14 s on 16 vCPUs (AMD EPYC).", "HSE06 relaxation of the host's own cell in our DFT code (10 atoms): 31 s on 8 vCPUs (AMD EPYC).", "HSE06 band edges of the host in our DFT code (10 atoms): 104 s on 8 vCPUs (Intel Xeon).", "DD-RSH-CAM single point, with a search for lower states, in our DFT code, 2 runs (80 atoms): 212 to 384 s each on 8 vCPUs (AMD EPYC, Intel Xeon).", "DD-RSH-CAM relaxation, with a search for lower states, in our DFT code, 3 runs (80 atoms): 386 to 4,715 s each on 8 vCPUs (AMD EPYC, Intel Xeon).", "DD-RSH-CAM band edges of the host in our DFT code (10 atoms): 30 s on 16 vCPUs (AMD EPYC).", "DD-RSH-CAM relaxation of the host's own cell in our DFT code (10 atoms): 57 s on 8 vCPUs (AMD EPYC).", "DD-RSH-CAM band edges of the host in our DFT code (10 atoms): 84 s on 8 vCPUs (Intel Xeon).", "HSE06 single point of a reference in our DFT code, 2 runs (1 atoms): 10 to 13 s each on 8 vCPUs (AMD EPYC).", "r²SCAN single point, with a search for lower states, in our DFT code, 3 runs (80 atoms): 29 to 105 s each on 8 vCPUs (AMD EPYC, Intel Xeon).", "r²SCAN single point of a reference in our DFT code, 2 runs (1 atoms): 3 s each on 8 vCPUs (AMD EPYC)."]}